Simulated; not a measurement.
{"formula": "La3RuSn2", "space_group": "Pnma", "property": "orbital make-up of the electronic states", "method": {"name": "r²SCAN, with Löwdin's projections of the states", "program": "our DFT code", "known_error": "In our tests on 61 crystals, our DFT code and VASP agreed within 0.05 eV on a centre and 1 point on a share nine times in ten, but another choice of orbitals often changes a share by 10 to 60% of itself, and typically moves a centre by 0.1 eV, or by 0.3 for an early metal's d and 0.7 for a metal's p."}, "notes": ["Our DFT code projects the states on free atoms' orbitals, made orthogonal by Löwdin's method, and our own script averages over energy, so counts and shares are approximate.", "A shell's centre is the mean energy of the middle 80% of its filled states, over all its element's atoms, and its marks are the means around their 10% and 90% points. Its count includes its share of the bonds, so a formally empty shell has one too.", "Energies are from the Fermi level, and states are counted down to −12 eV, or −17 for La 5d, Sn 5s and Sn 5p. A shell may have gaps between its marks, so its centre is a mean and needn't be a level. Weight in a distant band can pull a mark far out, and the centre too.", "Densities of states are of both spins, and are converged to about 5%, except beside narrow peaks and in dips. Those at the Fermi level are averaged over about 0.1 eV, so beside a steep edge they take in its tail.", "The rest of the states lies in shells that aren't named, such as most elements' outer s, or in no orbital, as between the atoms. Most metals' empty p shells aren't projected on, so their neighbours' counts and shares take in part of that weight.", "The d shell of La is wide enough to take in part of the neighbours' states, so its weight in the filled states and at the Fermi level can be too high.", "The f shell of La is empty in the free atom, so its count is mixed in from other states, and its weight in the filled states and at the Fermi level depends much on the projection.", "These states are calculated without spin–orbit coupling, which would split Sn 5p."], "values": {"filled_shells": {"La 5d": {"electrons_per_atom": 2.1, "centre_eV": -1.69, "lower_mark_eV": -5.2, "upper_mark_eV": -0.4}, "La 4f": {"electrons_per_atom": 0.2, "centre_eV": -1.23, "lower_mark_eV": -3.1, "upper_mark_eV": -0.2}, "Ru 4d": {"electrons_per_atom": 7.4, "centre_eV": -1.71, "lower_mark_eV": -2.7, "upper_mark_eV": -0.6}, "Sn 5s": {"electrons_per_atom": 1.4, "centre_eV": -7.08, "lower_mark_eV": -7.5, "upper_mark_eV": -5.5}, "Sn 5p": {"electrons_per_atom": 2.9, "centre_eV": -1.73, "lower_mark_eV": -3.0, "upper_mark_eV": -0.4}}, "states_at_the_fermi_level_per_eV_per_atom": 0.69, "mean_states_per_eV_per_atom_in_ranges_from_the_fermi_level": {"−1.5 to 0 eV": 0.97, "−0.3 to 0 eV": 0.71, "0 to 0.3 eV": 0.49, "0 to 1.5 eV": 0.81}, "shares_at_the_fermi_level_percent": {"La 5d": 40, "Sn 5p": 26, "Ru 4d": 21, "La 4f": 5, "Sn 5s": 1, "the rest": 7}, "states_at_the_fermi_level_per_eV_per_atom_of_its_element": {"La 5d": 0.55, "La 4f": 0.074, "Ru 4d": 0.88, "Sn 5s": 0.014, "Sn 5p": 0.53}}, "structure": {"cell": {"a": 13.079, "b": 4.372, "c": 12.686}, "sites": [["La", "4c", 0.0499, 0.25, 0.1311], ["La", "4c", 0.2411, 0.25, 0.7901], ["La", "4c", 0.3822, 0.25, 0.0403], ["Ru", "4c", 0.1395, 0.25, 0.3704], ["Sn", "4c", 0.3117, 0.25, 0.4952], ["Sn", "4c", 0.4942, 0.25, 0.8108]], "relaxed_in": "r²SCAN", "starting_structure": "a calculated one from the Alexandria database"}, "ground_state": {"method": "r²SCAN", "program": "our DFT code", "energy_above_hull_meV_per_atom": 27, "magnetic_order": "none"}, "notes_on_the_results": {"notes": ["Within 1.5 eV of the Fermi level the density of states, per eV and atom and averaged over about 0.1 eV, is highest (1.39) at −0.75 eV. It stays above half of that from −1.08 to −0.18 eV. Within 1.5 eV of the Fermi level it is lowest (0.34) at +0.25 eV."]}, "run_times": {"this_property": ["Our DFT code, r²SCAN single point with density of states (24 atoms, 72 k-points, 450-point k-mesh for the density of states): 3.6 min on 16 vCPUs (Intel Xeon)."]}}